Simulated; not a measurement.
{"series": "Ions by the loss of X from SiF3X, in the gas", "what_changes": "the ligand X", "about": "These values are gathered from the members' own records, and the series may have further members that aren't given here. A pair of members is compared in the methods that have both. The methods disagree on it if two put it in opposite orders, each by more than any stated margin, and it's otherwise too close to tell if one is within that margin. Signs are counted likewise. A percentage is null where the mean size is within the margin. Agreement between methods doesn't show that they're right.", "quantities": [{"quantity": "the threshold at 0 K of dissociative attachment, with the electron on what is lost, in eV", "methods_and_checks": ["A threshold is the least energy that an electron has to bring for the parts at rest, with no barrier or resonance calculated, and a negative one means that the step gives out energy. Single points in PySCF, in a triple-zeta basis with diffuse functions (quadruple zeta for CCSD(T)), on ωB97X-D3(BJ) structures, with a shared spin–orbit shift and, unless the value is vertical, zero-point energy. A member may never have been made. Each ion has the lowest form that any start reached. Other isomers weren't searched for, and may lie lower. Thresholds of attachment aren't checked against measurements."], "members": [{"member": "e⁻ + SiCpF3 → SiF3 + Cp⁻ (X = Cp)", "ωB97M-V": 1.76, "PBE0-D3(BJ)": 1.62, "r²SCAN-D4": 1.54, "B2GP-PLYP-D3(BJ)": 1.64, "CCSD(T)": 1.74}, {"member": "e⁻ + Si(allyl)F3 → SiF3 + allyl⁻ (X = allyl, allyl)", "ωB97M-V": 3.19, "PBE0-D3(BJ)": 3.02, "r²SCAN-D4": 2.89, "B2GP-PLYP-D3(BJ)": 3.1, "CCSD(T)": 3.17}, {"member": "e⁻ + SiHF3 → SiF3 + H⁻ (X = H)", "ωB97M-V": 3.52, "PBE0-D3(BJ)": 3.46, "r²SCAN-D4": 3.36, "B2GP-PLYP-D3(BJ)": 3.67, "CCSD(T)": 3.57}, {"member": "e⁻ + SiMeF3 → SiF3 + CH3⁻ (X = Me)", "ωB97M-V": 4.39, "PBE0-D3(BJ)": 4.3, "r²SCAN-D4": 4.18, "B2GP-PLYP-D3(BJ)": 4.32, "CCSD(T)": 4.32}, {"member": "e⁻ + SiEtF3 → SiF3 + C2H5⁻ (X = Et)", "ωB97M-V": 4.48, "PBE0-D3(BJ)": 4.39, "r²SCAN-D4": 4.27, "B2GP-PLYP-D3(BJ)": 4.43, "CCSD(T)": 4.42}, {"member": "e⁻ + Si(nPr)F3 → SiF3 + nPr⁻ (X = nPr, propyl)", "ωB97M-V": 4.34, "PBE0-D3(BJ)": 4.22, "r²SCAN-D4": 4.07, "B2GP-PLYP-D3(BJ)": 4.26, "CCSD(T)": 4.25}, {"member": "e⁻ + Si(iPr)F3 → SiF3 + iPr⁻ (X = iPr, isopropyl)", "ωB97M-V": 4.36, "PBE0-D3(BJ)": 4.22, "r²SCAN-D4": 4.06, "B2GP-PLYP-D3(BJ)": 4.28, "CCSD(T)": 4.27}, {"member": "e⁻ + Si(nBu)F3 → SiF3 + nBu⁻ (X = nBu, butyl)", "ωB97M-V": 4.32, "PBE0-D3(BJ)": 4.22, "r²SCAN-D4": 4.07, "B2GP-PLYP-D3(BJ)": 4.26, "CCSD(T)": 4.23}, {"member": "e⁻ + Si(iBu)F3 → SiF3 + iBu⁻ (X = iBu, isobutyl)", "ωB97M-V": 4.23, "PBE0-D3(BJ)": 4.12, "r²SCAN-D4": 3.98, "B2GP-PLYP-D3(BJ)": 4.16, "CCSD(T)": 4.14}, {"member": "e⁻ + Si(tBu)F3 → SiF3 + tBu⁻ (X = tBu, tert-butyl)", "ωB97M-V": 4.13, "PBE0-D3(BJ)": 3.94, "r²SCAN-D4": 3.76, "B2GP-PLYP-D3(BJ)": 4.0, "CCSD(T)": 4.0}, {"member": "e⁻ + Si(CH2tBu)F3 → SiF3 + CH2tBu⁻ (X = CH2tBu, neopentyl)", "ωB97M-V": 4.2, "PBE0-D3(BJ)": 4.1, "r²SCAN-D4": 3.95, "B2GP-PLYP-D3(BJ)": 4.12, "CCSD(T)": 4.1}, {"member": "e⁻ + Si(CH2SiMe3)F3 → SiF3 + CH2SiMe3⁻ (X = CH2SiMe3, trimethylsilylmethyl)", "ωB97M-V": 3.63, "PBE0-D3(BJ)": 3.56, "r²SCAN-D4": 3.43, "B2GP-PLYP-D3(BJ)": 3.57, "CCSD(T)": 3.52}, {"member": "e⁻ + Si(CH2Ph)F3 → SiF3 + CH2Ph⁻ (X = CH2Ph, benzyl)", "ωB97M-V": 2.96, "PBE0-D3(BJ)": 2.77, "r²SCAN-D4": 2.62, "B2GP-PLYP-D3(BJ)": 2.86}, {"member": "e⁻ + Si(vinyl)F3 → SiF3 + C2H3⁻ (X = vinyl, vinyl)", "ωB97M-V": 3.99, "PBE0-D3(BJ)": 3.94, "r²SCAN-D4": 3.83, "B2GP-PLYP-D3(BJ)": 3.99, "CCSD(T)": 3.98}, {"member": "e⁻ + SiPhF3 → SiF3 + Ph⁻ (X = Ph)", "ωB97M-V": 3.65, "PBE0-D3(BJ)": 3.62, "r²SCAN-D4": 3.5, "B2GP-PLYP-D3(BJ)": 3.64, "CCSD(T)": 3.62}, {"member": "e⁻ + Si(SiH3)F3 → SiF3 + SiH3⁻ (X = SiH3, silyl)", "ωB97M-V": 2.15, "PBE0-D3(BJ)": 2.11, "r²SCAN-D4": 2.01, "B2GP-PLYP-D3(BJ)": 2.25, "CCSD(T)": 2.18}, {"member": "e⁻ + Si(SiMe3)F3 → SiF3 + SiMe3⁻ (X = SiMe3, trimethylsilyl)", "ωB97M-V": 2.91, "PBE0-D3(BJ)": 2.91, "r²SCAN-D4": 2.79, "B2GP-PLYP-D3(BJ)": 2.93, "CCSD(T)": 2.85}, {"member": "e⁻ + Si(GeH3)F3 → SiF3 + GeH3⁻ (X = GeH3, germyl)", "ωB97M-V": 1.79, "PBE0-D3(BJ)": 1.73, "r²SCAN-D4": 1.62, "B2GP-PLYP-D3(BJ)": 1.87, "CCSD(T)": 1.81}, {"member": "e⁻ + SiF4 → SiF3 + F⁻ (X = F)", "ωB97M-V": 3.68, "PBE0-D3(BJ)": 3.52, "r²SCAN-D4": 3.56, "B2GP-PLYP-D3(BJ)": 3.59, "CCSD(T)": 3.75}, {"member": "e⁻ + SiF3Cl → SiF3 + Cl⁻ (X = Cl)", "ωB97M-V": 1.52, "PBE0-D3(BJ)": 1.39, "r²SCAN-D4": 1.36, "B2GP-PLYP-D3(BJ)": 1.43, "CCSD(T)": 1.53}, {"member": "e⁻ + SiF3Br → SiF3 + Br⁻ (X = Br)", "ωB97M-V": 1.02, "PBE0-D3(BJ)": 0.9, "r²SCAN-D4": 0.85, "B2GP-PLYP-D3(BJ)": 0.94, "CCSD(T)": 0.99}, {"member": "e⁻ + SiF3I → SiF3 + I⁻ (X = I)", "ωB97M-V": 0.46, "PBE0-D3(BJ)": 0.37, "r²SCAN-D4": 0.3, "B2GP-PLYP-D3(BJ)": 0.43, "CCSD(T)": 0.42}, {"member": "e⁻ + SiF3(NCO) → SiF3 + NCO⁻ (X = NCO, isocyanato)", "ωB97M-V": 2.04, "PBE0-D3(BJ)": 1.94, "r²SCAN-D4": 1.92, "B2GP-PLYP-D3(BJ)": 1.96, "CCSD(T)": 1.95}, {"member": "e⁻ + SiF3(NH2) → SiF3 + NH2⁻ (X = NH2, amido)", "ωB97M-V": 4.48, "PBE0-D3(BJ)": 4.36, "r²SCAN-D4": 4.26, "B2GP-PLYP-D3(BJ)": 4.38, "CCSD(T)": 4.39}, {"member": "e⁻ + SiF3(NHMe) → SiF3 + NHMe⁻ (X = NHMe, methylamido)", "ωB97M-V": 4.47, "PBE0-D3(BJ)": 4.32, "r²SCAN-D4": 4.21, "B2GP-PLYP-D3(BJ)": 4.4, "CCSD(T)": 4.41}, {"member": "e⁻ + SiF3(NHtBu) → SiF3 + NHtBu⁻ (X = NHtBu, tert-butylamido)", "ωB97M-V": 4.21, "PBE0-D3(BJ)": 4.07, "r²SCAN-D4": 3.92, "B2GP-PLYP-D3(BJ)": 4.12, "CCSD(T)": 4.11}, {"member": "e⁻ + SiF3(NMe2) → SiF3 + NMe2⁻ (X = NMe2, dimethylamido)", "ωB97M-V": 4.11, "PBE0-D3(BJ)": 3.91, "r²SCAN-D4": 3.77, "B2GP-PLYP-D3(BJ)": 4.04, "CCSD(T)": 4.09}, {"member": "e⁻ + SiF3(NEtMe) → SiF3 + NEtMe⁻ (X = NEtMe, ethylmethylamido)", "ωB97M-V": 3.99, "PBE0-D3(BJ)": 3.8, "r²SCAN-D4": 3.65, "B2GP-PLYP-D3(BJ)": 3.92, "CCSD(T)": 3.96}, {"member": "e⁻ + SiF3(NEt2) → SiF3 + NEt2⁻ (X = NEt2, diethylamido)", "ωB97M-V": 3.9, "PBE0-D3(BJ)": 3.71, "r²SCAN-D4": 3.55, "B2GP-PLYP-D3(BJ)": 3.83, "CCSD(T)": 3.85}, {"member": "e⁻ + SiF3(NiPr2) → SiF3 + NiPr2⁻ (X = NiPr2, diisopropylamido)", "ωB97M-V": 3.85, "PBE0-D3(BJ)": 3.67, "r²SCAN-D4": 3.5, "B2GP-PLYP-D3(BJ)": 3.76}, {"member": "e⁻ + SiF3(hmds) → SiF3 + hmds⁻ (X = hmds, bis(trimethylsilyl)amido)", "ωB97M-V": 2.85, "PBE0-D3(BJ)": 2.73, "r²SCAN-D4": 2.58, "B2GP-PLYP-D3(BJ)": 2.78}, {"member": "e⁻ + SiF3(OH) → SiF3 + OH⁻ (X = OH, hydroxo)", "ωB97M-V": 4.26, "PBE0-D3(BJ)": 4.12, "r²SCAN-D4": 4.09, "B2GP-PLYP-D3(BJ)": 4.15, "CCSD(T)": 4.22}, {"member": "e⁻ + SiF3(OMe) → SiF3 + OCH3⁻ (X = OMe, methoxo)", "ωB97M-V": 3.93, "PBE0-D3(BJ)": 3.71, "r²SCAN-D4": 3.66, "B2GP-PLYP-D3(BJ)": 3.87, "CCSD(T)": 3.94}, {"member": "e⁻ + SiF3(OEt) → SiF3 + OEt⁻ (X = OEt, ethoxo)", "ωB97M-V": 3.84, "PBE0-D3(BJ)": 3.62, "r²SCAN-D4": 3.54, "B2GP-PLYP-D3(BJ)": 3.78, "CCSD(T)": 3.84}, {"member": "e⁻ + SiF3(OiPr) → SiF3 + OiPr⁻ (X = OiPr, isopropoxo)", "ωB97M-V": 3.77, "PBE0-D3(BJ)": 3.56, "r²SCAN-D4": 3.48, "B2GP-PLYP-D3(BJ)": 3.7, "CCSD(T)": 3.75}, {"member": "e⁻ + SiF3(OtBu) → SiF3 + OtBu⁻ (X = OtBu, tert-butoxo)", "ωB97M-V": 3.77, "PBE0-D3(BJ)": 3.57, "r²SCAN-D4": 3.48, "B2GP-PLYP-D3(BJ)": 3.69, "CCSD(T)": 3.72}, {"member": "e⁻ + SiF3(OCH2CF3) → SiF3 + OCH2CF3⁻ (X = OCH2CF3, 2,2,2-trifluoroethoxo)", "ωB97M-V": 2.94, "PBE0-D3(BJ)": 2.75, "r²SCAN-D4": 2.69, "B2GP-PLYP-D3(BJ)": 2.88}, {"member": "e⁻ + SiF3(OPh) → SiF3 + OPh⁻ (X = OPh, phenoxo)", "ωB97M-V": 2.4, "PBE0-D3(BJ)": 2.17, "r²SCAN-D4": 2.11, "B2GP-PLYP-D3(BJ)": 2.32}, {"member": "e⁻ + SiF3(OSiH3) → SiF3 + SiH3O⁻ (X = OSiH3, siloxo)", "ωB97M-V": 3.02, "PBE0-D3(BJ)": 2.85, "r²SCAN-D4": 2.77, "B2GP-PLYP-D3(BJ)": 3.01, "CCSD(T)": 3.03}, {"member": "e⁻ + SiF3(OSiMe3) → SiF3 + OSiMe3⁻ (X = OSiMe3, trimethylsiloxo)", "ωB97M-V": 3.41, "PBE0-D3(BJ)": 3.27, "r²SCAN-D4": 3.19, "B2GP-PLYP-D3(BJ)": 3.35, "CCSD(T)": 3.34}, {"member": "e⁻ + SiF3(SH) → SiF3 + SH⁻ (X = SH, sulfanyl)", "ωB97M-V": 1.93, "PBE0-D3(BJ)": 1.84, "r²SCAN-D4": 1.77, "B2GP-PLYP-D3(BJ)": 1.87, "CCSD(T)": 1.9}, {"member": "e⁻ + SiF3(SMe) → SiF3 + SMe⁻ (X = SMe, methanethiolato)", "ωB97M-V": 2.26, "PBE0-D3(BJ)": 2.18, "r²SCAN-D4": 2.12, "B2GP-PLYP-D3(BJ)": 2.21, "CCSD(T)": 2.22}, {"member": "e⁻ + SiF3(StBu) → SiF3 + StBu⁻ (X = StBu, tert-butanethiolato)", "ωB97M-V": 2.1, "PBE0-D3(BJ)": 2.03, "r²SCAN-D4": 1.94, "B2GP-PLYP-D3(BJ)": 2.04, "CCSD(T)": 2.02}, {"member": "e⁻ + SiF3(O2CH) → SiF3 + O2CH⁻ (X = O2CH, formato)", "ωB97M-V": 2.01, "PBE0-D3(BJ)": 1.79, "r²SCAN-D4": 1.78, "B2GP-PLYP-D3(BJ)": 1.92, "CCSD(T)": 2.02}, {"member": "e⁻ + SiF3(OAc) → SiF3 + OAc⁻ (X = OAc, acetato)", "ωB97M-V": 2.26, "PBE0-D3(BJ)": 2.05, "r²SCAN-D4": 2.04, "B2GP-PLYP-D3(BJ)": 2.17, "CCSD(T)": 2.24}, {"member": "e⁻ + SiF3(acac) → SiF3 + acac⁻ (X = acac, acetylacetonato)", "ωB97M-V": 2.12, "PBE0-D3(BJ)": 1.92, "r²SCAN-D4": 1.89, "B2GP-PLYP-D3(BJ)": 1.99}, {"member": "e⁻ + SiF3(hfac) → SiF3 + hfac⁻ (X = hfac, hexafluoroacetylacetonato)", "ωB97M-V": 0.71, "PBE0-D3(BJ)": 0.46, "r²SCAN-D4": 0.41, "B2GP-PLYP-D3(BJ)": 0.58}, {"member": "e⁻ + SiF3(Me-amd) → SiF3 + Me-amd⁻ (X = Me-amd, N,N'-dimethylacetamidinato)", "ωB97M-V": 3.11, "PBE0-D3(BJ)": 3.0, "r²SCAN-D4": 2.84, "B2GP-PLYP-D3(BJ)": 3.0}, {"member": "e⁻ + SiF3(iPr-amd) → SiF3 + iPr-amd⁻ (X = iPr-amd, N,N'-diisopropylacetamidinato)", "ωB97M-V": 2.97, "PBE0-D3(BJ)": 2.86, "r²SCAN-D4": 2.68, "B2GP-PLYP-D3(BJ)": 2.85}, {"member": "e⁻ + SiF3(dmae) → SiF3 + dmae⁻ (X = dmae, 2-dimethylaminoethoxo)", "ωB97M-V": 3.91, "PBE0-D3(BJ)": 3.66, "r²SCAN-D4": 3.58, "B2GP-PLYP-D3(BJ)": 3.81}, {"member": "e⁻ + SiF3(dmp) → SiF3 + dmp⁻ (X = dmp, 3-dimethylaminopropyl)", "ωB97M-V": 4.46, "PBE0-D3(BJ)": 4.34, "r²SCAN-D4": 4.2, "B2GP-PLYP-D3(BJ)": 4.37}], "agreement": {"margin": 0.05, "all methods": {"on_each_member's_sign": {"agree": 51, "disagree": 0}, "on_each_pair's_order": {"agree": 1178, "disagree": 13, "too_close_to_tell": 84}}, "PBE0-D3(BJ) against ωB97M-V": {"on_each_member's_sign": {"agree": 51, "disagree": 0}, "on_each_pair's_order": {"agree": 1208, "disagree": 3, "too_close_to_tell": 64}, "mean_difference": -0.139, "mean_absolute_difference_as_percent_of_the_mean_size": 4.3, "mean_absolute_difference_in_changes_between_members_as_percent_of_their_mean_size": 5.8}, "r²SCAN-D4 against ωB97M-V": {"on_each_member's_sign": {"agree": 51, "disagree": 0}, "on_each_pair's_order": {"agree": 1201, "disagree": 6, "too_close_to_tell": 68}, "mean_difference": -0.238, "mean_absolute_difference_as_percent_of_the_mean_size": 7.4, "mean_absolute_difference_in_changes_between_members_as_percent_of_their_mean_size": 6.6}, "B2GP-PLYP-D3(BJ) against ωB97M-V": {"on_each_member's_sign": {"agree": 51, "disagree": 0}, "on_each_pair's_order": {"agree": 1214, "disagree": 4, "too_close_to_tell": 57}, "mean_difference": -0.0641, "mean_absolute_difference_as_percent_of_the_mean_size": 2.4, "mean_absolute_difference_in_changes_between_members_as_percent_of_their_mean_size": 4.2}, "CCSD(T) against ωB97M-V": {"on_each_member's_sign": {"agree": 40, "disagree": 0}, "on_each_pair's_order": {"agree": 738, "disagree": 0, "too_close_to_tell": 42}, "mean_difference": -0.0405, "mean_absolute_difference_as_percent_of_the_mean_size": 1.6, "mean_absolute_difference_in_changes_between_members_as_percent_of_their_mean_size": 4.4}}}, {"quantity": "the threshold at 0 K of dissociative ionisation, in eV", "methods_and_checks": ["A threshold is the least energy that an electron has to bring for the parts at rest, with no barrier or resonance calculated, and a negative one means that the step gives out energy. Single points in PySCF, in a triple-zeta basis with diffuse functions (quadruple zeta for CCSD(T)), on ωB97X-D3(BJ) structures, with a shared spin–orbit shift and, unless the value is vertical, zero-point energy. A member may never have been made. Each ion has the lowest form that any start reached. Other isomers weren't searched for, and may lie lower. The check that follows covers only the members that are marked as within it. On 16 measured thresholds of dissociative ionisation (of halomethanes, three hydrides and three carbonyls), ωB97M-V is off by a mean of 0.25 eV (2.1%), which passes the limit of 3% that was set beforehand, as do its trends."], "members": [{"member": "e⁻ + SiCpF3 → SiF3⁺ + Cp + 2 e⁻ (X = Cp)", "ωB97M-V": 12.54, "PBE0-D3(BJ)": 12.59, "r²SCAN-D4": 12.47, "B2GP-PLYP-D3(BJ)": 12.59, "CCSD(T)": 12.63}, {"member": "e⁻ + Si(allyl)F3 → SiF3⁺ + allyl + 2 e⁻ (X = allyl, allyl)", "ωB97M-V": 12.68, "PBE0-D3(BJ)": 12.66, "r²SCAN-D4": 12.47, "B2GP-PLYP-D3(BJ)": 12.67, "CCSD(T)": 12.72}, {"member": "e⁻ + SiHF3 → SiF3⁺ + H + 2 e⁻ (X = H)", "ωB97M-V": 13.29, "PBE0-D3(BJ)": 13.28, "r²SCAN-D4": 13.29, "B2GP-PLYP-D3(BJ)": 13.28, "CCSD(T)": 13.37}, {"member": "e⁻ + SiMeF3 → SiF3⁺ + CH3 + 2 e⁻ (X = Me)", "ωB97M-V": 13.44, "PBE0-D3(BJ)": 13.46, "r²SCAN-D4": 13.3, "B2GP-PLYP-D3(BJ)": 13.38, "CCSD(T)": 13.45}, {"member": "e⁻ + SiEtF3 → SiF3⁺ + C2H5 + 2 e⁻ (X = Et)", "ωB97M-V": 13.24, "PBE0-D3(BJ)": 13.24, "r²SCAN-D4": 13.07, "B2GP-PLYP-D3(BJ)": 13.2, "CCSD(T)": 13.27}, {"member": "e⁻ + Si(nPr)F3 → SiF3⁺ + nPr + 2 e⁻ (X = nPr, propyl)", "ωB97M-V": 13.27, "PBE0-D3(BJ)": 13.27, "r²SCAN-D4": 13.11, "B2GP-PLYP-D3(BJ)": 13.23, "CCSD(T)": 13.3}, {"member": "e⁻ + Si(iPr)F3 → SiF3⁺ + iPr + 2 e⁻ (X = iPr, isopropyl)", "ωB97M-V": 13.07, "PBE0-D3(BJ)": 13.05, "r²SCAN-D4": 12.89, "B2GP-PLYP-D3(BJ)": 13.04, "CCSD(T)": 13.12}, {"member": "e⁻ + Si(nBu)F3 → SiF3⁺ + nBu + 2 e⁻ (X = nBu, butyl)", "ωB97M-V": 13.29, "PBE0-D3(BJ)": 13.29, "r²SCAN-D4": 13.12, "B2GP-PLYP-D3(BJ)": 13.25, "CCSD(T)": 13.32}, {"member": "e⁻ + Si(iBu)F3 → SiF3⁺ + iBu + 2 e⁻ (X = iBu, isobutyl)", "ωB97M-V": 13.3, "PBE0-D3(BJ)": 13.29, "r²SCAN-D4": 13.13, "B2GP-PLYP-D3(BJ)": 13.25, "CCSD(T)": 13.32}, {"member": "e⁻ + Si(tBu)F3 → SiF3⁺ + tBu + 2 e⁻ (X = tBu, tert-butyl)", "ωB97M-V": 12.99, "PBE0-D3(BJ)": 12.93, "r²SCAN-D4": 12.78, "B2GP-PLYP-D3(BJ)": 12.97, "CCSD(T)": 13.06}, {"member": "e⁻ + Si(CH2tBu)F3 → SiF3⁺ + CH2tBu + 2 e⁻ (X = CH2tBu, neopentyl)", "ωB97M-V": 13.32, "PBE0-D3(BJ)": 13.31, "r²SCAN-D4": 13.15, "B2GP-PLYP-D3(BJ)": 13.26, "CCSD(T)": 13.33}, {"member": "e⁻ + Si(CH2SiMe3)F3 → SiF3⁺ + CH2SiMe3 + 2 e⁻ (X = CH2SiMe3, trimethylsilylmethyl)", "ωB97M-V": 13.5, "PBE0-D3(BJ)": 13.52, "r²SCAN-D4": 13.36, "B2GP-PLYP-D3(BJ)": 13.46, "CCSD(T)": 13.5}, {"member": "e⁻ + Si(CH2Ph)F3 → SiF3⁺ + CH2Ph + 2 e⁻ (X = CH2Ph, benzyl)", "note": "In the reference determinant of B2GP-PLYP-D3(BJ), CH2Ph is a mixture of spins (⟨S²⟩ is 0.95, against 0.75 for a pure doublet), which makes B2GP-PLYP-D3(BJ) less sure.", "ωB97M-V": 12.84, "PBE0-D3(BJ)": 12.83, "r²SCAN-D4": 12.65, "B2GP-PLYP-D3(BJ)": 12.95}, {"member": "e⁻ + Si(vinyl)F3 → SiF3⁺ + C2H3 + 2 e⁻ (X = vinyl, vinyl)", "ωB97M-V": 13.7, "PBE0-D3(BJ)": 13.7, "r²SCAN-D4": 13.54, "B2GP-PLYP-D3(BJ)": 13.7, "CCSD(T)": 13.72}, {"member": "e⁻ + SiPhF3 → SiF3⁺ + Ph + 2 e⁻ (X = Ph)", "ωB97M-V": 13.78, "PBE0-D3(BJ)": 13.77, "r²SCAN-D4": 13.6, "B2GP-PLYP-D3(BJ)": 13.81, "CCSD(T)": 13.82}, {"member": "e⁻ + Si(SiH3)F3 → SiF3⁺ + SiH3 + 2 e⁻ (X = SiH3, silyl)", "ωB97M-V": 12.6, "PBE0-D3(BJ)": 12.66, "r²SCAN-D4": 12.52, "B2GP-PLYP-D3(BJ)": 12.6, "CCSD(T)": 12.63}, {"member": "e⁻ + Si(SiMe3)F3 → SiF3⁺ + SiMe3 + 2 e⁻ (X = SiMe3, trimethylsilyl)", "ωB97M-V": 12.84, "PBE0-D3(BJ)": 12.86, "r²SCAN-D4": 12.72, "B2GP-PLYP-D3(BJ)": 12.81, "CCSD(T)": 12.84}, {"member": "e⁻ + Si(GeH3)F3 → SiF3⁺ + GeH3 + 2 e⁻ (X = GeH3, germyl)", "ωB97M-V": 12.42, "PBE0-D3(BJ)": 12.55, "r²SCAN-D4": 12.44, "B2GP-PLYP-D3(BJ)": 12.5, "CCSD(T)": 12.5}, {"member": "e⁻ + SiF4 → SiF3⁺ + F + 2 e⁻ (X = F)", "ωB97M-V": 16.02, "PBE0-D3(BJ)": 15.98, "r²SCAN-D4": 16.09, "B2GP-PLYP-D3(BJ)": 16.06, "CCSD(T)": 16.17}, {"member": "e⁻ + SiF3Cl → SiF3⁺ + Cl + 2 e⁻ (X = Cl)", "ωB97M-V": 14.11, "PBE0-D3(BJ)": 14.15, "r²SCAN-D4": 14.17, "B2GP-PLYP-D3(BJ)": 14.05, "CCSD(T)": 14.13}, {"member": "e⁻ + SiF3Br → SiF3⁺ + Br + 2 e⁻ (X = Br)", "ωB97M-V": 13.25, "PBE0-D3(BJ)": 13.4, "r²SCAN-D4": 13.42, "B2GP-PLYP-D3(BJ)": 13.28, "CCSD(T)": 13.32}, {"member": "e⁻ + SiF3I → SiF3⁺ + I + 2 e⁻ (X = I)", "ωB97M-V": 12.39, "PBE0-D3(BJ)": 12.58, "r²SCAN-D4": 12.54, "B2GP-PLYP-D3(BJ)": 12.45, "CCSD(T)": 12.44}, {"member": "e⁻ + SiF3(NCO) → SiF3⁺ + NCO + 2 e⁻ (X = NCO, isocyanato)", "ωB97M-V": 14.52, "PBE0-D3(BJ)": 14.6, "r²SCAN-D4": 14.52, "B2GP-PLYP-D3(BJ)": 14.66, "CCSD(T)": 14.61}, {"member": "e⁻ + SiF3(NH2) → SiF3⁺ + NH2 + 2 e⁻ (X = NH2, amido)", "ωB97M-V": 14.15, "PBE0-D3(BJ)": 14.14, "r²SCAN-D4": 14.04, "B2GP-PLYP-D3(BJ)": 14.13, "CCSD(T)": 14.19}, {"member": "e⁻ + SiF3(NHMe) → SiF3⁺ + NHMe + 2 e⁻ (X = NHMe, methylamido)", "ωB97M-V": 13.86, "PBE0-D3(BJ)": 13.83, "r²SCAN-D4": 13.71, "B2GP-PLYP-D3(BJ)": 13.87, "CCSD(T)": 13.93}, {"member": "e⁻ + SiF3(NHtBu) → SiF3⁺ + NHtBu + 2 e⁻ (X = NHtBu, tert-butylamido)", "ωB97M-V": 13.95, "PBE0-D3(BJ)": 13.91, "r²SCAN-D4": 13.8, "B2GP-PLYP-D3(BJ)": 13.96, "CCSD(T)": 14.0}, {"member": "e⁻ + SiF3(NMe2) → SiF3⁺ + NMe2 + 2 e⁻ (X = NMe2, dimethylamido)", "ωB97M-V": 13.58, "PBE0-D3(BJ)": 13.55, "r²SCAN-D4": 13.42, "B2GP-PLYP-D3(BJ)": 13.61, "CCSD(T)": 13.67}, {"member": "e⁻ + SiF3(NEtMe) → SiF3⁺ + NEtMe + 2 e⁻ (X = NEtMe, ethylmethylamido)", "ωB97M-V": 13.57, "PBE0-D3(BJ)": 13.53, "r²SCAN-D4": 13.4, "B2GP-PLYP-D3(BJ)": 13.59, "CCSD(T)": 13.66}, {"member": "e⁻ + SiF3(NEt2) → SiF3⁺ + NEt2 + 2 e⁻ (X = NEt2, diethylamido)", "ωB97M-V": 13.57, "PBE0-D3(BJ)": 13.53, "r²SCAN-D4": 13.39, "B2GP-PLYP-D3(BJ)": 13.6, "CCSD(T)": 13.66}, {"member": "e⁻ + SiF3(NiPr2) → SiF3⁺ + NiPr2 + 2 e⁻ (X = NiPr2, diisopropylamido)", "ωB97M-V": 13.59, "PBE0-D3(BJ)": 13.54, "r²SCAN-D4": 13.4, "B2GP-PLYP-D3(BJ)": 13.6}, {"member": "e⁻ + SiF3(hmds) → SiF3⁺ + hmds + 2 e⁻ (X = hmds, bis(trimethylsilyl)amido)", "ωB97M-V": 14.45, "PBE0-D3(BJ)": 14.41, "r²SCAN-D4": 14.27, "B2GP-PLYP-D3(BJ)": 14.51}, {"member": "e⁻ + SiF3(OH) → SiF3⁺ + OH + 2 e⁻ (X = OH, hydroxo)", "ωB97M-V": 14.97, "PBE0-D3(BJ)": 14.94, "r²SCAN-D4": 14.94, "B2GP-PLYP-D3(BJ)": 14.99, "CCSD(T)": 15.08}, {"member": "e⁻ + SiF3(OMe) → SiF3⁺ + OCH3 + 2 e⁻ (X = OMe, methoxo)", "ωB97M-V": 14.39, "PBE0-D3(BJ)": 14.32, "r²SCAN-D4": 14.29, "B2GP-PLYP-D3(BJ)": 14.48, "CCSD(T)": 14.56}, {"member": "e⁻ + SiF3(OEt) → SiF3⁺ + OEt + 2 e⁻ (X = OEt, ethoxo)", "note": "OEt keeps 1 imaginary mode, of up to 64i cm⁻¹, which pushing the atoms that way didn't remove.", "ωB97M-V": 14.39, "PBE0-D3(BJ)": 14.32, "r²SCAN-D4": 14.29, "B2GP-PLYP-D3(BJ)": 14.49, "CCSD(T)": 14.57}, {"member": "e⁻ + SiF3(OiPr) → SiF3⁺ + OiPr + 2 e⁻ (X = OiPr, isopropoxo)", "ωB97M-V": 14.5, "PBE0-D3(BJ)": 14.43, "r²SCAN-D4": 14.4, "B2GP-PLYP-D3(BJ)": 14.58, "CCSD(T)": 14.66}, {"member": "e⁻ + SiF3(OtBu) → SiF3⁺ + OtBu + 2 e⁻ (X = OtBu, tert-butoxo)", "ωB97M-V": 14.55, "PBE0-D3(BJ)": 14.47, "r²SCAN-D4": 14.44, "B2GP-PLYP-D3(BJ)": 14.63, "CCSD(T)": 14.69}, {"member": "e⁻ + SiF3(OCH2CF3) → SiF3⁺ + OCH2CF3 + 2 e⁻ (X = OCH2CF3, 2,2,2-trifluoroethoxo)", "ωB97M-V": 14.4, "PBE0-D3(BJ)": 14.32, "r²SCAN-D4": 14.3, "B2GP-PLYP-D3(BJ)": 14.48}, {"member": "e⁻ + SiF3(OPh) → SiF3⁺ + OPh + 2 e⁻ (X = OPh, phenoxo)", "note": "In the reference determinant of B2GP-PLYP-D3(BJ), OPh is a mixture of spins (⟨S²⟩ is 0.97, against 0.75 for a pure doublet), which makes B2GP-PLYP-D3(BJ) less sure.", "ωB97M-V": 13.61, "PBE0-D3(BJ)": 13.57, "r²SCAN-D4": 13.51, "B2GP-PLYP-D3(BJ)": 13.82}, {"member": "e⁻ + SiF3(OSiH3) → SiF3⁺ + SiH3O + 2 e⁻ (X = OSiH3, siloxo)", "ωB97M-V": 15.19, "PBE0-D3(BJ)": 15.14, "r²SCAN-D4": 15.1, "B2GP-PLYP-D3(BJ)": 15.32, "CCSD(T)": 15.38}, {"member": "e⁻ + SiF3(OSiMe3) → SiF3⁺ + OSiMe3 + 2 e⁻ (X = OSiMe3, trimethylsiloxo)", "ωB97M-V": 15.3, "PBE0-D3(BJ)": 15.25, "r²SCAN-D4": 15.21, "B2GP-PLYP-D3(BJ)": 15.42, "CCSD(T)": 15.47}, {"member": "e⁻ + SiF3(SH) → SiF3⁺ + SH + 2 e⁻ (X = SH, sulfanyl)", "ωB97M-V": 13.2, "PBE0-D3(BJ)": 13.27, "r²SCAN-D4": 13.22, "B2GP-PLYP-D3(BJ)": 13.16, "CCSD(T)": 13.22}, {"member": "e⁻ + SiF3(SMe) → SiF3⁺ + SMe + 2 e⁻ (X = SMe, methanethiolato)", "ωB97M-V": 13.06, "PBE0-D3(BJ)": 13.11, "r²SCAN-D4": 13.06, "B2GP-PLYP-D3(BJ)": 13.04, "CCSD(T)": 13.1}, {"member": "e⁻ + SiF3(StBu) → SiF3⁺ + StBu + 2 e⁻ (X = StBu, tert-butanethiolato)", "ωB97M-V": 13.15, "PBE0-D3(BJ)": 13.19, "r²SCAN-D4": 13.14, "B2GP-PLYP-D3(BJ)": 13.12, "CCSD(T)": 13.17}, {"member": "e⁻ + SiF3(O2CH) → SiF3⁺ + O2CH + 2 e⁻ (X = O2CH, formato)", "ωB97M-V": 14.51, "PBE0-D3(BJ)": 14.36, "r²SCAN-D4": 14.23, "B2GP-PLYP-D3(BJ)": 14.64, "CCSD(T)": 14.67}, {"member": "e⁻ + SiF3(OAc) → SiF3⁺ + OAc + 2 e⁻ (X = OAc, acetato)", "ωB97M-V": 14.49, "PBE0-D3(BJ)": 14.3, "r²SCAN-D4": 14.15, "B2GP-PLYP-D3(BJ)": 14.44, "CCSD(T)": 14.57}, {"member": "e⁻ + SiF3(acac) → SiF3⁺ + acac + 2 e⁻ (X = acac, acetylacetonato)", "ωB97M-V": 13.84, "PBE0-D3(BJ)": 13.85, "r²SCAN-D4": 13.84, "B2GP-PLYP-D3(BJ)": 13.9}, {"member": "e⁻ + SiF3(hfac) → SiF3⁺ + hfac + 2 e⁻ (X = hfac, hexafluoroacetylacetonato)", "ωB97M-V": 13.72, "PBE0-D3(BJ)": 13.69, "r²SCAN-D4": 13.67, "B2GP-PLYP-D3(BJ)": 13.86}, {"member": "e⁻ + SiF3(Me-amd) → SiF3⁺ + Me-amd + 2 e⁻ (X = Me-amd, N,N'-dimethylacetamidinato)", "ωB97M-V": 13.8, "PBE0-D3(BJ)": 13.81, "r²SCAN-D4": 13.65, "B2GP-PLYP-D3(BJ)": 13.88}, {"member": "e⁻ + SiF3(iPr-amd) → SiF3⁺ + iPr-amd + 2 e⁻ (X = iPr-amd, N,N'-diisopropylacetamidinato)", "ωB97M-V": 13.87, "PBE0-D3(BJ)": 13.87, "r²SCAN-D4": 13.72, "B2GP-PLYP-D3(BJ)": 13.95}, {"member": "e⁻ + SiF3(dmae) → SiF3⁺ + dmae + 2 e⁻ (X = dmae, 2-dimethylaminoethoxo)", "ωB97M-V": 14.65, "PBE0-D3(BJ)": 14.46, "r²SCAN-D4": 14.33, "B2GP-PLYP-D3(BJ)": 14.73}, {"member": "e⁻ + SiF3(dmp) → SiF3⁺ + dmp + 2 e⁻ (X = dmp, 3-dimethylaminopropyl)", "ωB97M-V": 13.5, "PBE0-D3(BJ)": 13.46, "r²SCAN-D4": 13.32, "B2GP-PLYP-D3(BJ)": 13.42}], "agreement": {"margin": 0.05, "all methods": {"on_each_member's_sign": {"agree": 51, "disagree": 0}, "on_each_pair's_order": {"agree": 1145, "disagree": 28, "too_close_to_tell": 102}}, "PBE0-D3(BJ) against ωB97M-V": {"on_each_member's_sign": {"agree": 51, "disagree": 0}, "on_each_pair's_order": {"agree": 1188, "disagree": 2, "too_close_to_tell": 85}, "mean_difference": -0.0131, "mean_absolute_difference_as_percent_of_the_mean_size": 0.4, "mean_absolute_difference_in_changes_between_members_as_percent_of_their_mean_size": 8.4}, "r²SCAN-D4 against ωB97M-V": {"on_each_member's_sign": {"agree": 51, "disagree": 0}, "on_each_pair's_order": {"agree": 1163, "disagree": 21, "too_close_to_tell": 91}, "mean_difference": -0.11, "mean_absolute_difference_as_percent_of_the_mean_size": 0.9, "mean_absolute_difference_in_changes_between_members_as_percent_of_their_mean_size": 12.9}, "B2GP-PLYP-D3(BJ) against ωB97M-V": {"on_each_member's_sign": {"agree": 51, "disagree": 0}, "on_each_pair's_order": {"agree": 1198, "disagree": 1, "too_close_to_tell": 76}, "mean_difference": 0.0286, "mean_absolute_difference_as_percent_of_the_mean_size": 0.4, "mean_absolute_difference_in_changes_between_members_as_percent_of_their_mean_size": 8.6}, "CCSD(T) against ωB97M-V": {"on_each_member's_sign": {"agree": 40, "disagree": 0}, "on_each_pair's_order": {"agree": 732, "disagree": 0, "too_close_to_tell": 48}, "mean_difference": 0.072, "mean_absolute_difference_as_percent_of_the_mean_size": 0.5, "mean_absolute_difference_in_changes_between_members_as_percent_of_their_mean_size": 6.5}}}, {"quantity": "the threshold at 0 K of dissociative attachment, with the electron on what remains, in eV", "methods_and_checks": ["A threshold is the least energy that an electron has to bring for the parts at rest, with no barrier or resonance calculated, and a negative one means that the step gives out energy. Single points in PySCF, in a triple-zeta basis with diffuse functions (quadruple zeta for CCSD(T)), on ωB97X-D3(BJ) structures, with a shared spin–orbit shift and, unless the value is vertical, zero-point energy. A member may never have been made. Each ion has the lowest form that any start reached. Other isomers weren't searched for, and may lie lower. Thresholds of attachment aren't checked against measurements."], "members": [{"member": "e⁻ + SiCpF3 → SiF3⁻ + Cp (X = Cp)", "ωB97M-V": 0.99, "PBE0-D3(BJ)": 1.06, "r²SCAN-D4": 1.07, "B2GP-PLYP-D3(BJ)": 1.17, "CCSD(T)": 1.17}, {"member": "e⁻ + Si(allyl)F3 → SiF3⁻ + allyl (X = allyl, allyl)", "ωB97M-V": 1.13, "PBE0-D3(BJ)": 1.13, "r²SCAN-D4": 1.06, "B2GP-PLYP-D3(BJ)": 1.26, "CCSD(T)": 1.26}, {"member": "e⁻ + SiHF3 → SiF3⁻ + H (X = H)", "ωB97M-V": 1.74, "PBE0-D3(BJ)": 1.75, "r²SCAN-D4": 1.88, "B2GP-PLYP-D3(BJ)": 1.87, "CCSD(T)": 1.91}, {"member": "e⁻ + SiMeF3 → SiF3⁻ + CH3 (X = Me)", "ωB97M-V": 1.89, "PBE0-D3(BJ)": 1.93, "r²SCAN-D4": 1.89, "B2GP-PLYP-D3(BJ)": 1.96, "CCSD(T)": 1.99}, {"member": "e⁻ + SiEtF3 → SiF3⁻ + C2H5 (X = Et)", "ωB97M-V": 1.69, "PBE0-D3(BJ)": 1.71, "r²SCAN-D4": 1.67, "B2GP-PLYP-D3(BJ)": 1.78, "CCSD(T)": 1.81}, {"member": "e⁻ + Si(nPr)F3 → SiF3⁻ + nPr (X = nPr, propyl)", "ωB97M-V": 1.72, "PBE0-D3(BJ)": 1.75, "r²SCAN-D4": 1.7, "B2GP-PLYP-D3(BJ)": 1.81, "CCSD(T)": 1.84}, {"member": "e⁻ + Si(iPr)F3 → SiF3⁻ + iPr (X = iPr, isopropyl)", "ωB97M-V": 1.52, "PBE0-D3(BJ)": 1.52, "r²SCAN-D4": 1.48, "B2GP-PLYP-D3(BJ)": 1.62, "CCSD(T)": 1.66}, {"member": "e⁻ + Si(nBu)F3 → SiF3⁻ + nBu (X = nBu, butyl)", "ωB97M-V": 1.74, "PBE0-D3(BJ)": 1.77, "r²SCAN-D4": 1.72, "B2GP-PLYP-D3(BJ)": 1.84, "CCSD(T)": 1.86}, {"member": "e⁻ + Si(iBu)F3 → SiF3⁻ + iBu (X = iBu, isobutyl)", "ωB97M-V": 1.75, "PBE0-D3(BJ)": 1.77, "r²SCAN-D4": 1.73, "B2GP-PLYP-D3(BJ)": 1.84, "CCSD(T)": 1.86}, {"member": "e⁻ + Si(tBu)F3 → SiF3⁻ + tBu (X = tBu, tert-butyl)", "ωB97M-V": 1.44, "PBE0-D3(BJ)": 1.4, "r²SCAN-D4": 1.37, "B2GP-PLYP-D3(BJ)": 1.55, "CCSD(T)": 1.6}, {"member": "e⁻ + Si(CH2tBu)F3 → SiF3⁻ + CH2tBu (X = CH2tBu, neopentyl)", "ωB97M-V": 1.77, "PBE0-D3(BJ)": 1.78, "r²SCAN-D4": 1.74, "B2GP-PLYP-D3(BJ)": 1.84, "CCSD(T)": 1.87}, {"member": "e⁻ + Si(CH2SiMe3)F3 → SiF3⁻ + CH2SiMe3 (X = CH2SiMe3, trimethylsilylmethyl)", "ωB97M-V": 1.96, "PBE0-D3(BJ)": 1.99, "r²SCAN-D4": 1.95, "B2GP-PLYP-D3(BJ)": 2.05, "CCSD(T)": 2.04}, {"member": "e⁻ + Si(CH2Ph)F3 → SiF3⁻ + CH2Ph (X = CH2Ph, benzyl)", "note": "In the reference determinant of B2GP-PLYP-D3(BJ), CH2Ph is a mixture of spins (⟨S²⟩ is 0.95, against 0.75 for a pure doublet), which makes B2GP-PLYP-D3(BJ) less sure.", "ωB97M-V": 1.29, "PBE0-D3(BJ)": 1.3, "r²SCAN-D4": 1.25, "B2GP-PLYP-D3(BJ)": 1.53}, {"member": "e⁻ + Si(vinyl)F3 → SiF3⁻ + C2H3 (X = vinyl, vinyl)", "ωB97M-V": 2.15, "PBE0-D3(BJ)": 2.17, "r²SCAN-D4": 2.13, "B2GP-PLYP-D3(BJ)": 2.28, "CCSD(T)": 2.26}, {"member": "e⁻ + SiPhF3 → SiF3⁻ + Ph (X = Ph)", "ωB97M-V": 2.23, "PBE0-D3(BJ)": 2.24, "r²SCAN-D4": 2.2, "B2GP-PLYP-D3(BJ)": 2.4, "CCSD(T)": 2.36}, {"member": "e⁻ + Si(SiH3)F3 → SiF3⁻ + SiH3 (X = SiH3, silyl)", "ωB97M-V": 1.06, "PBE0-D3(BJ)": 1.14, "r²SCAN-D4": 1.12, "B2GP-PLYP-D3(BJ)": 1.19, "CCSD(T)": 1.17}, {"member": "e⁻ + Si(SiMe3)F3 → SiF3⁻ + SiMe3 (X = SiMe3, trimethylsilyl)", "ωB97M-V": 1.29, "PBE0-D3(BJ)": 1.34, "r²SCAN-D4": 1.32, "B2GP-PLYP-D3(BJ)": 1.39, "CCSD(T)": 1.38}, {"member": "e⁻ + Si(GeH3)F3 → SiF3⁻ + GeH3 (X = GeH3, germyl)", "ωB97M-V": 0.87, "PBE0-D3(BJ)": 1.02, "r²SCAN-D4": 1.03, "B2GP-PLYP-D3(BJ)": 1.09, "CCSD(T)": 1.04}, {"member": "e⁻ + SiF4 → SiF3⁻ + F (X = F)", "ωB97M-V": 4.47, "PBE0-D3(BJ)": 4.45, "r²SCAN-D4": 4.68, "B2GP-PLYP-D3(BJ)": 4.64, "CCSD(T)": 4.71}, {"member": "e⁻ + SiF3Cl → SiF3⁻ + Cl (X = Cl)", "ωB97M-V": 2.56, "PBE0-D3(BJ)": 2.62, "r²SCAN-D4": 2.77, "B2GP-PLYP-D3(BJ)": 2.63, "CCSD(T)": 2.67}, {"member": "e⁻ + SiF3Br → SiF3⁻ + Br (X = Br)", "ωB97M-V": 1.7, "PBE0-D3(BJ)": 1.87, "r²SCAN-D4": 2.02, "B2GP-PLYP-D3(BJ)": 1.86, "CCSD(T)": 1.86}, {"member": "e⁻ + SiF3I → SiF3⁻ + I (X = I)", "ωB97M-V": 0.84, "PBE0-D3(BJ)": 1.05, "r²SCAN-D4": 1.14, "B2GP-PLYP-D3(BJ)": 1.03, "CCSD(T)": 0.98}, {"member": "e⁻ + SiF3(NCO) → SiF3⁻ + NCO (X = NCO, isocyanato)", "ωB97M-V": 2.98, "PBE0-D3(BJ)": 3.07, "r²SCAN-D4": 3.12, "B2GP-PLYP-D3(BJ)": 3.24, "CCSD(T)": 3.15}, {"member": "e⁻ + SiF3(NH2) → SiF3⁻ + NH2 (X = NH2, amido)", "ωB97M-V": 2.61, "PBE0-D3(BJ)": 2.61, "r²SCAN-D4": 2.64, "B2GP-PLYP-D3(BJ)": 2.72, "CCSD(T)": 2.73}, {"member": "e⁻ + SiF3(NHMe) → SiF3⁻ + NHMe (X = NHMe, methylamido)", "ωB97M-V": 2.31, "PBE0-D3(BJ)": 2.3, "r²SCAN-D4": 2.3, "B2GP-PLYP-D3(BJ)": 2.45, "CCSD(T)": 2.47}, {"member": "e⁻ + SiF3(NHtBu) → SiF3⁻ + NHtBu (X = NHtBu, tert-butylamido)", "ωB97M-V": 2.4, "PBE0-D3(BJ)": 2.39, "r²SCAN-D4": 2.4, "B2GP-PLYP-D3(BJ)": 2.54, "CCSD(T)": 2.54}, {"member": "e⁻ + SiF3(NMe2) → SiF3⁻ + NMe2 (X = NMe2, dimethylamido)", "ωB97M-V": 2.03, "PBE0-D3(BJ)": 2.02, "r²SCAN-D4": 2.01, "B2GP-PLYP-D3(BJ)": 2.19, "CCSD(T)": 2.21}, {"member": "e⁻ + SiF3(NEtMe) → SiF3⁻ + NEtMe (X = NEtMe, ethylmethylamido)", "ωB97M-V": 2.02, "PBE0-D3(BJ)": 2.01, "r²SCAN-D4": 1.99, "B2GP-PLYP-D3(BJ)": 2.18, "CCSD(T)": 2.2}, {"member": "e⁻ + SiF3(NEt2) → SiF3⁻ + NEt2 (X = NEt2, diethylamido)", "ωB97M-V": 2.02, "PBE0-D3(BJ)": 2.0, "r²SCAN-D4": 1.99, "B2GP-PLYP-D3(BJ)": 2.19, "CCSD(T)": 2.2}, {"member": "e⁻ + SiF3(NiPr2) → SiF3⁻ + NiPr2 (X = NiPr2, diisopropylamido)", "ωB97M-V": 2.04, "PBE0-D3(BJ)": 2.01, "r²SCAN-D4": 2.0, "B2GP-PLYP-D3(BJ)": 2.18}, {"member": "e⁻ + SiF3(hmds) → SiF3⁻ + hmds (X = hmds, bis(trimethylsilyl)amido)", "ωB97M-V": 2.91, "PBE0-D3(BJ)": 2.88, "r²SCAN-D4": 2.87, "B2GP-PLYP-D3(BJ)": 3.1}, {"member": "e⁻ + SiF3(OH) → SiF3⁻ + OH (X = OH, hydroxo)", "ωB97M-V": 3.42, "PBE0-D3(BJ)": 3.41, "r²SCAN-D4": 3.54, "B2GP-PLYP-D3(BJ)": 3.58, "CCSD(T)": 3.62}, {"member": "e⁻ + SiF3(OMe) → SiF3⁻ + OCH3 (X = OMe, methoxo)", "ωB97M-V": 2.84, "PBE0-D3(BJ)": 2.79, "r²SCAN-D4": 2.88, "B2GP-PLYP-D3(BJ)": 3.07, "CCSD(T)": 3.1}, {"member": "e⁻ + SiF3(OEt) → SiF3⁻ + OEt (X = OEt, ethoxo)", "note": "OEt keeps 1 imaginary mode, of up to 64i cm⁻¹, which pushing the atoms that way didn't remove.", "ωB97M-V": 2.84, "PBE0-D3(BJ)": 2.79, "r²SCAN-D4": 2.88, "B2GP-PLYP-D3(BJ)": 3.07, "CCSD(T)": 3.11}, {"member": "e⁻ + SiF3(OiPr) → SiF3⁻ + OiPr (X = OiPr, isopropoxo)", "ωB97M-V": 2.95, "PBE0-D3(BJ)": 2.9, "r²SCAN-D4": 2.99, "B2GP-PLYP-D3(BJ)": 3.17, "CCSD(T)": 3.2}, {"member": "e⁻ + SiF3(OtBu) → SiF3⁻ + OtBu (X = OtBu, tert-butoxo)", "ωB97M-V": 3.0, "PBE0-D3(BJ)": 2.94, "r²SCAN-D4": 3.03, "B2GP-PLYP-D3(BJ)": 3.21, "CCSD(T)": 3.23}, {"member": "e⁻ + SiF3(OCH2CF3) → SiF3⁻ + OCH2CF3 (X = OCH2CF3, 2,2,2-trifluoroethoxo)", "ωB97M-V": 2.85, "PBE0-D3(BJ)": 2.79, "r²SCAN-D4": 2.9, "B2GP-PLYP-D3(BJ)": 3.06}, {"member": "e⁻ + SiF3(OPh) → SiF3⁻ + OPh (X = OPh, phenoxo)", "note": "In the reference determinant of B2GP-PLYP-D3(BJ), OPh is a mixture of spins (⟨S²⟩ is 0.97, against 0.75 for a pure doublet), which makes B2GP-PLYP-D3(BJ) less sure.", "ωB97M-V": 2.06, "PBE0-D3(BJ)": 2.04, "r²SCAN-D4": 2.11, "B2GP-PLYP-D3(BJ)": 2.41}, {"member": "e⁻ + SiF3(OSiH3) → SiF3⁻ + SiH3O (X = OSiH3, siloxo)", "ωB97M-V": 3.64, "PBE0-D3(BJ)": 3.61, "r²SCAN-D4": 3.7, "B2GP-PLYP-D3(BJ)": 3.91, "CCSD(T)": 3.92}, {"member": "e⁻ + SiF3(OSiMe3) → SiF3⁻ + OSiMe3 (X = OSiMe3, trimethylsiloxo)", "ωB97M-V": 3.75, "PBE0-D3(BJ)": 3.72, "r²SCAN-D4": 3.8, "B2GP-PLYP-D3(BJ)": 4.0, "CCSD(T)": 4.01}, {"member": "e⁻ + SiF3(SH) → SiF3⁻ + SH (X = SH, sulfanyl)", "ωB97M-V": 1.65, "PBE0-D3(BJ)": 1.74, "r²SCAN-D4": 1.81, "B2GP-PLYP-D3(BJ)": 1.74, "CCSD(T)": 1.76}, {"member": "e⁻ + SiF3(SMe) → SiF3⁻ + SMe (X = SMe, methanethiolato)", "ωB97M-V": 1.51, "PBE0-D3(BJ)": 1.59, "r²SCAN-D4": 1.66, "B2GP-PLYP-D3(BJ)": 1.62, "CCSD(T)": 1.64}, {"member": "e⁻ + SiF3(StBu) → SiF3⁻ + StBu (X = StBu, tert-butanethiolato)", "ωB97M-V": 1.6, "PBE0-D3(BJ)": 1.66, "r²SCAN-D4": 1.74, "B2GP-PLYP-D3(BJ)": 1.7, "CCSD(T)": 1.71}, {"member": "e⁻ + SiF3(O2CH) → SiF3⁻ + O2CH (X = O2CH, formato)", "ωB97M-V": 2.96, "PBE0-D3(BJ)": 2.84, "r²SCAN-D4": 2.82, "B2GP-PLYP-D3(BJ)": 3.22, "CCSD(T)": 3.21}, {"member": "e⁻ + SiF3(OAc) → SiF3⁻ + OAc (X = OAc, acetato)", "ωB97M-V": 2.94, "PBE0-D3(BJ)": 2.78, "r²SCAN-D4": 2.75, "B2GP-PLYP-D3(BJ)": 3.02, "CCSD(T)": 3.11}, {"member": "e⁻ + SiF3(acac) → SiF3⁻ + acac (X = acac, acetylacetonato)", "ωB97M-V": 2.29, "PBE0-D3(BJ)": 2.32, "r²SCAN-D4": 2.44, "B2GP-PLYP-D3(BJ)": 2.49}, {"member": "e⁻ + SiF3(hfac) → SiF3⁻ + hfac (X = hfac, hexafluoroacetylacetonato)", "ωB97M-V": 2.17, "PBE0-D3(BJ)": 2.16, "r²SCAN-D4": 2.26, "B2GP-PLYP-D3(BJ)": 2.45}, {"member": "e⁻ + SiF3(Me-amd) → SiF3⁻ + Me-amd (X = Me-amd, N,N'-dimethylacetamidinato)", "ωB97M-V": 2.25, "PBE0-D3(BJ)": 2.28, "r²SCAN-D4": 2.25, "B2GP-PLYP-D3(BJ)": 2.47}, {"member": "e⁻ + SiF3(iPr-amd) → SiF3⁻ + iPr-amd (X = iPr-amd, N,N'-diisopropylacetamidinato)", "ωB97M-V": 2.32, "PBE0-D3(BJ)": 2.35, "r²SCAN-D4": 2.31, "B2GP-PLYP-D3(BJ)": 2.53}, {"member": "e⁻ + SiF3(dmae) → SiF3⁻ + dmae (X = dmae, 2-dimethylaminoethoxo)", "ωB97M-V": 3.1, "PBE0-D3(BJ)": 2.94, "r²SCAN-D4": 2.92, "B2GP-PLYP-D3(BJ)": 3.32}, {"member": "e⁻ + SiF3(dmp) → SiF3⁻ + dmp (X = dmp, 3-dimethylaminopropyl)", "ωB97M-V": 1.95, "PBE0-D3(BJ)": 1.93, "r²SCAN-D4": 1.91, "B2GP-PLYP-D3(BJ)": 2.0}], "agreement": {"margin": 0.05, "all methods": {"on_each_member's_sign": {"agree": 51, "disagree": 0}, "on_each_pair's_order": {"agree": 1142, "disagree": 28, "too_close_to_tell": 105}}, "PBE0-D3(BJ) against ωB97M-V": {"on_each_member's_sign": {"agree": 51, "disagree": 0}, "on_each_pair's_order": {"agree": 1191, "disagree": 2, "too_close_to_tell": 82}, "mean_difference": 0.00824, "mean_absolute_difference_as_percent_of_the_mean_size": 2.2, "mean_absolute_difference_in_changes_between_members_as_percent_of_their_mean_size": 8.3}, "r²SCAN-D4 against ωB97M-V": {"on_each_member's_sign": {"agree": 51, "disagree": 0}, "on_each_pair's_order": {"agree": 1159, "disagree": 22, "too_close_to_tell": 94}, "mean_difference": 0.0339, "mean_absolute_difference_as_percent_of_the_mean_size": 3.6, "mean_absolute_difference_in_changes_between_members_as_percent_of_their_mean_size": 12.9}, "B2GP-PLYP-D3(BJ) against ωB97M-V": {"on_each_member's_sign": {"agree": 51, "disagree": 0}, "on_each_pair's_order": {"agree": 1196, "disagree": 1, "too_close_to_tell": 78}, "mean_difference": 0.162, "mean_absolute_difference_as_percent_of_the_mean_size": 7.4, "mean_absolute_difference_in_changes_between_members_as_percent_of_their_mean_size": 8.8}, "CCSD(T) against ωB97M-V": {"on_each_member's_sign": {"agree": 40, "disagree": 0}, "on_each_pair's_order": {"agree": 732, "disagree": 0, "too_close_to_tell": 48}, "mean_difference": 0.161, "mean_absolute_difference_as_percent_of_the_mean_size": 7.5, "mean_absolute_difference_in_changes_between_members_as_percent_of_their_mean_size": 6.6}}}]}